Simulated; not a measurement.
{"formula": "HoB4", "space_group": "P4/mbm", "property": "orbital make-up of the electronic states", "method": {"name": "r²SCAN, with Löwdin's projections of the states", "program": "our DFT code", "known_error": "In our tests on 61 crystals, our DFT code and VASP agreed within 0.05 eV on a centre and 1 point on a share nine times in ten, but another choice of orbitals often changes a share by 10 to 60% of itself, and typically moves a centre by 0.1 eV, or by 0.3 for an early metal's d and 0.7 for a metal's p."}, "notes": ["Our DFT code projects the states on free atoms' orbitals, made orthogonal by Löwdin's method, and our own script averages over energy, so counts and shares are approximate.", "A shell's centre is the mean energy of the middle 80% of its filled states, over all its element's atoms, and its marks are the means around their 10% and 90% points. Its count includes its share of the bonds, so a formally empty shell has one too.", "Energies are from the Fermi level, and states are counted down to −17 eV. A shell may have gaps between its marks, so its centre is a mean and needn't be a level. Weight in a distant band can pull a mark far out, and the centre too.", "Densities of states are of both spins, and are converged to about 5%, except beside narrow peaks and in dips. Those at the Fermi level are averaged over about 0.1 eV, so beside a steep edge they take in its tail.", "The rest of the states lies in shells that aren't named, such as most elements' outer s, or in no orbital, as between the atoms. Most metals' empty p shells aren't projected on, so their neighbours' counts and shares take in part of that weight.", "The d shell of Ho is wide enough to take in part of the neighbours' states, so its weight in the filled states and at the Fermi level can be too high.", "The remaining notes are on the crystal's structure and ground state.", "Ho is calculated as trivalent, with its 4f electrons held in the core, so their moment and levels are left out. Its PAW file is pslibrary's, regenerated with an added f projector that was set by agreement with VASP."], "structure": {"cell": {"a": 7.071, "c": 3.998}, "sites": [["Ho", "4g", 0.1821, 0.6821, 0], ["B", "4e", 0, 0, 0.203], ["B", "4h", 0.4127, 0.9127, 0.5], ["B", "8j", 0.0386, 0.1761, 0.5]], "relaxed_in": "r²SCAN", "starting_structure": "a calculated one from the Materials Project"}, "values": {"filled_shells": {"Ho 5d": {"electrons_per_atom": 1.9, "centre_eV": -4.19, "lower_mark_eV": -10.0, "upper_mark_eV": -0.7}, "B 2p": {"electrons_per_atom": 2.5, "centre_eV": -5.42, "lower_mark_eV": -11.3, "upper_mark_eV": -2.0}}, "states_at_the_fermi_level_per_eV_per_atom": 0.096, "mean_states_per_eV_per_atom_in_ranges_from_the_fermi_level": {"−1.5 to 0 eV": 0.13, "−0.3 to 0 eV": 0.093, "0 to 0.3 eV": 0.087, "0 to 1.5 eV": 0.12}, "shares_at_the_fermi_level_percent": {"B 2p": 48, "Ho 5d": 47, "the rest": 6}, "states_at_the_fermi_level_per_eV_per_atom_of_its_element": {"Ho 5d": 0.22, "B 2p": 0.057}}, "ground_state": {"method": "r²SCAN", "program": "our DFT code", "energy_above_hull_meV_per_atom": 0, "magnetic_order_without_4f_moments": "none"}, "notes_on_the_results": {"notes": ["Within 1.5 eV of the Fermi level the density of states, per eV and atom and averaged over about 0.1 eV, is highest (0.18) at the lower end of that range. Within 1.5 eV of the Fermi level it is lowest (0.086) at +0.15 eV."]}, "run_times": {"this_property": ["Our DFT code, r²SCAN single point with density of states (20 atoms, 225 k-points, 1,700-point k-mesh for the density of states): 11 s on 16 vCPUs (AMD EPYC)."]}}